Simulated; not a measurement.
{"material": "amorphous SiO₂/largely crystalline HfO₂ with an oxide layer of 50% Ho and 50% Tl", "family": "dipole layers between amorphous silica and largely crystalline hafnia", "design": {"dopant": "Ho", "codopant": "Tl", "share": 50}, "added_cations_1e14_per_cm2": {"Ho": 3.63, "Tl": 3.63}, "method": "Learned potentials made this structure. NEP89 quenched the two films, and PET-MAD relaxed them, and then, with every mass set to 25 u, melted the middle of the stack at 5000 K, held it at 3200 K for 4.5 ps, cooled it to 1400 K in 9 ps and then to 100 K, and relaxed it. r²SCAN in our DFT code at 500 eV (PAW, Γ point, dipole correction) then relaxed it for up to 12 steps, towards 0.12 eV/Å. Atoms tagged 0 stayed where the potentials put them, and those tagged 2 moved as one body. The undoped stacks' and crystalline oxides' values were calculated beforehand in our DFT code, with the same PAW files. A threshold shift is the vacuum step of a blank, which is the same stack with a layer of HfO₂, less this stack's. The learned potential is poor for open 4f shells, so it melted Y in place of Ho, and only the DFT relaxation tells the two apart. There Ho is trivalent, with its 4f electrons held in the core, so their levels are left out of the gap.", "check_against_measurements": "This method missed its check: for six elements, differences between mean shifts were 0.32 V off, where 0.25 was allowed and predicting no change gives 0.44. That supports a large change's direction, and not its size. The other quantities are unchecked. No measured shift was compared for Ho. No measured shift was compared for Tl.", "limits": "There is no silicon channel, gate metal or fixed charge, and the layer was put at the interface by hand. The potentials have no explicit long-range electrostatics. PET-MAD's energies favour large dipoles more than r²SCAN's do, so it probably exaggerates differences between layers. The slab's free faces can set its gap. The melt's height is fixed by an assumed volume for each oxide, which the added thickness mostly repeats.", "note": "This is one small glass. Its step scatters from glass to glass by 0.6 to 1.2 V, depending on the layer, so only the mean of many is a prediction. A state's shares are as our DFT code divides it among the atoms, and another division would give other shares.", "caution": "Some of these results are doubtful; see the notes after them.", "zero_of_the_shifts": "The blank only adds HfO₂ to HfO₂, which should shift nothing, yet its vacuum step lies 0.26 ± 0.05 V from that of the stack with no layer, for an unknown cause. So the zero of these shifts is unsure by about that much, and those from the blank were mostly more negative than the measured ones.", "threshold_shift_of_all_cells_V": {"mean": -0.807, "standard_error": 0.076, "cells": 126, "mean_from_the_stack_with_no_layer": -0.536}, "r2SCAN": {"vacuum_step_hafnia_less_silica_eV": -0.451, "slab_gap_eV": 3.803, "highest_filled_state_shares": {"O": 0.88, "Si": 0.01, "Hf": 0.03, "Tl": 0.07, "Ho": 0.01}, "lowest_empty_state_shares": {"O": 0.39, "Si": 0.0, "Hf": 0.6, "Tl": 0.01, "Ho": 0.0}, "threshold_shift_V": -1.098, "largest_force_left_eV_per_angstrom": 0.061, "dopants": {"Ho": {"effective_coordination_number": 4.9, "oxygen_bond_angstrom": 2.221, "share_of_its_oxygens_on_Si": 0.4, "share_of_its_oxygens_on_Hf": 0.75}, "Tl": {"effective_coordination_number": 5.11, "oxygen_bond_angstrom": 2.775, "share_of_its_oxygens_on_Si": 0.59, "share_of_its_oxygens_on_Hf": 0.5}}, "Si_O_Si_bridges": 41, "oxygens_on_one_Si": 14, "O_O_bonds": 0}, "structure_from_the_learned_potentials": {"cell_angstrom": [10.5, 10.5, 29.0], "elements": "O O Si O O O O O O O Si O O O Si Si O O Si Si O O Si Si O O Si O Si Si O Si Si Si Si Si O Si Si O Si O Si O O O O O Si O O O O O O Si O O O O O O O Si O O Si O O O O O Hf O O Hf O O O O O Hf Hf Hf O Hf O O O O Hf O O O Hf O O Hf Hf O O O O O O O Hf O O O Hf Hf Hf O O O O O O O O Hf O O O Hf Hf Hf O Hf O Hf O O Hf O O O O Hf Hf Hf O O Tl Ho O O O Tl O O Ho Ho Tl Ho Tl O O O", "tags": "0101110100101101000010010111110001110000000001010000111101111101111110002112122122111122222122111122112112122111211221212211211212222112112212211111111111111111", "positions_angstrom": [[8.918, 8.432, 8.319], [10.156, 7.005, 13.131], [9.775, 1.052, 7.085], [5.751, 9.716, 10.423], [7.68, 3.875, 14.868], [6.301, 1.63, 11.01], [4.837, 8.443, 7.917], [8.822, 5.731, 11.047], [6.283, 1.078, 8.533], [0.777, 1.049, 6.498], [6.647, 8.743, 16.958], [5.702, 6.305, 5.489], [0.384, 9.683, 9.863], [5.097, 6.734, 9.924], [7.134, 6.383, 6.361], [8.924, 7.014, 12.06], [3.78, 4.45, 5.234], [2.109, 9.531, 5.373], [1.842, 8.138, 6.215], [5.511, 2.351, 7.887], [7.76, 7.428, 13.094], [2.535, 3.349, 7.188], [4.111, 5.93, 5.884], [8.37, 4.266, 10.537], [6.579, 3.515, 7.664], [9.187, 8.168, 10.94], [0.591, 0.857, 9.85], [3.119, 6.039, 11.292], [9.662, 2.017, 12.423], [9.271, 9.214, 9.745], [4.159, 5.885, 7.508], [8.142, 3.76, 7.387], [2.794, 3.078, 8.757], [5.804, 3.029, 11.63], [2.922, 4.436, 11.3], [2.304, 4.537, 14.067], [8.94, 2.442, 6.786], [2.239, 0.499, 6.071], [9.228, 8.556, 6.728], [8.087, 7.658, 5.959], [5.133, 6.892, 8.352], [8.111, 5.044, 6.362], [3.501, 2.99, 5.923], [4.367, 2.756, 8.956], [4.866, 2.257, 6.413], [3.95, 0.342, 12.19], [2.849, 6.98, 5.566], [6.802, 4.075, 10.885], [3.508, 9.333, 8.246], [3.264, 0.193, 7.352], [6.653, 6.576, 7.903], [2.259, 8.384, 7.784], [5.54, 1.407, 15.775], [1.896, 4.115, 12.488], [4.262, 3.535, 11.422], [4.3, 9.699, 11.156], [0.204, 7.961, 6.271], [2.314, 4.224, 9.778], [9.243, 3.254, 11.447], [5.191, 8.115, 17.132], [4.238, 8.265, 11.909], [5.831, 2.781, 13.248], [8.663, 4.085, 8.897], [6.665, 0.454, 9.994], [3.311, 9.647, 9.814], [0.154, 1.2, 11.378], [4.6, 6.741, 11.487], [1.861, 1.756, 9.314], [3.211, 5.876, 14.139], [9.102, 10.183, 6.476], [2.8, 1.732, 5.14], [9.939, 0.973, 8.705], [10.372, 8.016, 23.433], [5.259, 0.091, 20.033], [10.012, 4.645, 17.897], [6.871, 2.768, 23.435], [2.095, 0.34, 14.681], [1.624, 4.061, 23.807], [3.371, 1.293, 22.046], [3.413, 5.547, 18.282], [10.37, 9.268, 21.849], [3.372, 2.767, 23.433], [8.938, 7.864, 14.703], [10.385, 9.379, 19.706], [6.655, 10.208, 17.792], [8.906, 6.366, 18.155], [8.622, 1.622, 23.86], [3.371, 6.544, 22.048], [6.873, 6.543, 22.047], [8.62, 9.311, 23.807], [8.622, 5.431, 22.335], [5.417, 7.58, 19.803], [10.372, 6.546, 22.044], [1.62, 1.62, 23.858], [5.01, 1.128, 17.837], [7.118, 5.268, 18.264], [3.689, 2.507, 18.487], [10.424, 4.019, 19.771], [3.372, 8.017, 23.434], [5.121, 1.621, 23.859], [8.528, 10.159, 20.065], [1.512, 0.031, 20.156], [10.371, 1.294, 22.047], [8.786, 1.681, 16.048], [10.223, 7.576, 19.006], [5.122, 6.871, 23.859], [7.081, 3.896, 19.71], [6.871, 9.266, 21.851], [10.371, 4.018, 21.853], [9.144, 6.461, 16.138], [6.548, 9.144, 19.798], [7.294, 2.014, 14.675], [6.873, 8.016, 23.434], [1.464, 2.778, 19.578], [8.318, 1.336, 13.052], [5.117, 4.062, 23.808], [8.618, 4.063, 23.809], [0.929, 2.05, 16.729], [6.872, 1.294, 22.047], [6.537, 2.363, 18.528], [8.624, 6.87, 23.86], [5.121, 0.181, 22.334], [10.498, 2.274, 13.815], [1.561, 5.235, 20.264], [3.371, 4.017, 21.849], [3.213, 4.129, 19.635], [0.316, 0.826, 15.243], [1.62, 0.181, 22.332], [5.176, 4.736, 20.075], [5.121, 5.431, 22.335], [5.121, 9.311, 23.808], [8.62, 0.182, 22.334], [6.871, 4.016, 21.851], [3.315, 0.096, 17.666], [1.81, 1.196, 18.347], [1.62, 9.312, 23.805], [1.011, 4.747, 14.974], [8.714, 5.3, 20.204], [3.372, 9.266, 21.85], [10.372, 2.767, 23.435], [5.276, 6.231, 18.069], [1.621, 5.432, 22.335], [1.62, 6.871, 23.859], [8.857, 2.699, 19.68], [0.935, 6.668, 9.658], [9.754, 4.005, 15.779], [3.385, 3.387, 14.508], [7.349, 8.826, 15.548], [5.363, 5.588, 16.272], [3.019, 8.253, 19.558], [10.088, 9.47, 14.881], [5.505, 5.937, 12.477], [5.287, 4.895, 14.345], [3.874, 1.348, 14.14], [1.588, 8.755, 12.999], [8.466, 1.159, 18.195], [2.289, 6.94, 16.155], [8.164, 10.371, 10.031], [7.569, 7.986, 18.13], [10.452, 0.056, 18.081]]}, "structure_after_r2SCAN": {"cell_angstrom": [10.5, 10.5, 29.0], "elements": "O O Si O O O O O O O Si O O O Si Si O O Si Si O O Si Si O O Si O Si Si O Si Si Si Si Si O Si Si O Si O Si O O O O O Si O O O O O O Si O O O O O O O Si O O Si O O O O O Hf O O Hf O O O O O Hf Hf Hf O Hf O O O O Hf O O O Hf O O Hf Hf O O O O O O O Hf O O O Hf Hf Hf O O O O O O O O Hf O O O Hf Hf Hf O Hf O Hf O O Hf O O O O Hf Hf Hf O O Tl Ho O O O Tl O O Ho Ho Tl Ho Tl O O O", "tags": "0101110100101101000010010111110001110000000001010000111101111101111110002112122122111122222122111122112112122111211221212211211212222112112212211111111111111111", "positions_angstrom": [[8.918, 8.432, 8.319], [10.025, 6.969, 13.033], [9.775, 1.052, 7.085], [5.76, 9.678, 10.413], [7.674, 3.876, 14.735], [6.247, 1.587, 10.999], [4.837, 8.443, 7.917], [8.693, 5.781, 10.932], [6.283, 1.078, 8.533], [0.777, 1.049, 6.498], [6.616, 8.966, 16.643], [5.702, 6.305, 5.489], [0.422, 9.714, 9.829], [5.096, 6.729, 9.917], [7.134, 6.383, 6.361], [8.84, 7.051, 11.927], [3.78, 4.45, 5.234], [2.109, 9.531, 5.373], [1.842, 8.138, 6.215], [5.511, 2.351, 7.887], [7.645, 7.605, 12.839], [2.535, 3.349, 7.188], [4.111, 5.93, 5.884], [8.345, 4.275, 10.506], [6.579, 3.515, 7.664], [9.296, 8.179, 10.858], [0.613, 0.876, 9.831], [3.134, 6.03, 11.277], [9.678, 2.065, 12.374], [9.3, 9.256, 9.704], [4.159, 5.885, 7.508], [8.142, 3.76, 7.387], [2.794, 3.078, 8.757], [5.772, 3.004, 11.576], [2.92, 4.43, 11.272], [2.367, 4.544, 14.029], [8.94, 2.442, 6.786], [2.239, 0.499, 6.071], [9.228, 8.556, 6.728], [8.087, 7.658, 5.959], [5.133, 6.892, 8.352], [8.111, 5.044, 6.362], [3.501, 2.99, 5.923], [4.367, 2.756, 8.956], [4.866, 2.257, 6.413], [3.948, 0.317, 12.186], [2.849, 6.98, 5.566], [6.786, 4.008, 10.813], [3.508, 9.333, 8.246], [3.264, 0.193, 7.352], [6.653, 6.576, 7.903], [2.259, 8.384, 7.784], [5.568, 1.43, 15.613], [1.916, 4.101, 12.471], [4.239, 3.512, 11.365], [4.316, 9.668, 11.161], [0.204, 7.961, 6.271], [2.295, 4.228, 9.759], [9.281, 3.338, 11.432], [5.126, 8.482, 16.967], [4.262, 8.237, 11.922], [5.8, 2.788, 13.185], [8.663, 4.085, 8.897], [6.657, 0.429, 9.987], [3.32, 9.625, 9.819], [0.185, 1.249, 11.347], [4.617, 6.72, 11.482], [1.882, 1.753, 9.291], [3.314, 5.853, 14.078], [9.102, 10.183, 6.476], [2.8, 1.732, 5.14], [9.939, 0.973, 8.705], [10.476, 8.206, 23.059], [5.333, 0.225, 19.664], [10.089, 4.837, 17.559], [6.976, 2.958, 23.061], [2.034, 0.388, 14.616], [1.729, 4.251, 23.433], [3.476, 1.482, 21.672], [3.59, 5.661, 17.8], [10.474, 9.457, 21.475], [3.476, 2.956, 23.059], [8.818, 7.982, 14.469], [10.49, 9.55, 19.304], [6.8, 10.38, 17.532], [8.933, 6.502, 17.804], [8.726, 1.812, 23.485], [3.476, 6.733, 21.673], [6.977, 6.732, 21.673], [8.724, 9.501, 23.433], [8.726, 5.62, 21.96], [5.457, 7.732, 19.529], [10.477, 6.735, 21.669], [1.725, 1.81, 23.483], [5.072, 1.217, 17.672], [7.17, 5.385, 17.918], [3.774, 2.671, 18.203], [10.536, 4.229, 19.414], [3.476, 8.207, 23.06], [5.226, 1.81, 23.485], [8.646, 10.313, 19.697], [1.583, 0.244, 19.766], [10.475, 1.484, 21.673], [8.785, 1.701, 15.859], [10.223, 7.769, 18.629], [5.227, 7.06, 23.485], [7.164, 4.064, 19.379], [6.975, 9.456, 21.477], [10.475, 4.208, 21.479], [9.097, 6.573, 15.827], [6.629, 9.256, 19.452], [7.283, 2.018, 14.519], [6.977, 8.205, 23.06], [1.581, 2.997, 19.309], [8.323, 1.345, 12.904], [5.222, 4.251, 23.434], [8.722, 4.252, 23.435], [0.858, 2.333, 16.541], [6.976, 1.483, 21.673], [6.613, 2.503, 18.267], [8.728, 7.06, 23.485], [5.226, 0.37, 21.96], [10.467, 2.33, 13.782], [1.681, 5.471, 19.865], [3.476, 4.207, 21.475], [3.323, 4.346, 19.266], [0.259, 0.828, 15.244], [1.725, 0.371, 21.958], [5.265, 4.935, 19.741], [5.226, 5.621, 21.961], [5.225, 9.501, 23.433], [8.724, 0.372, 21.96], [6.976, 4.206, 21.477], [3.339, 0.31, 17.325], [1.892, 1.448, 18.046], [1.724, 9.501, 23.431], [1.066, 4.861, 14.882], [8.8, 5.498, 19.841], [3.476, 9.455, 21.476], [10.476, 2.956, 23.061], [5.408, 6.483, 17.724], [1.725, 5.621, 21.961], [1.725, 7.06, 23.485], [8.966, 2.905, 19.347], [0.991, 6.758, 9.766], [9.811, 3.995, 15.551], [3.409, 3.379, 14.504], [7.26, 9.084, 15.215], [5.736, 6.169, 15.869], [3.085, 8.412, 19.192], [10.043, 9.523, 14.664], [5.552, 5.864, 12.402], [5.346, 4.928, 14.286], [3.858, 1.333, 14.124], [1.512, 8.894, 12.931], [8.518, 1.323, 17.973], [2.188, 7.046, 15.941], [8.168, 10.376, 10.016], [7.503, 8.069, 17.763], [10.548, 0.167, 17.611]]}, "notes_on_the_results": {"known_limit": "Where our DFT code holds a lanthanide's 4f shell in the core, it uses pslibrary's PAW files with an added f projector. That projector was set by agreement with VASP, so a repeat in VASP isn't wholly independent. "}, "run_times": ["melt and quench of 2 cells with the learned potential PET-MAD, 64 runs (160 atoms): 2,707 to 10,926 s each on 4 vCPUs (AMD EPYC, Intel Xeon).", "r²SCAN relaxation in our DFT code, 126 runs (160 atoms): 123 to 1,698 s each on 16 vCPUs (AMD EPYC, Intel Xeon).", "HSE06 single point in our DFT code, 4 runs (160 atoms): 469 to 783 s each on 16 vCPUs (AMD EPYC, Intel Xeon)."]}